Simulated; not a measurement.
{"formula": "FeRh4Zn2Ga", "space_group": "P4/mmm", "property": "electric field gradients and quadrupole couplings", "method": {"name": "r²SCAN", "program": "dft", "known_error": "In our tests on 74 crystals, none a known magnet or with a U, 83 quadrupole couplings lay typically 10% from the measured ones, but small ones can be far off, and in four salts with nearly degenerate d orbitals Fe's Mössbauer splittings were mostly 1.6 to 3 times too large."}, "notes": ["The gradients are for atoms at rest. Vzz is the tensor's principal value of largest size. A coupling is the size of eQVzz/h, for the isotope's tabulated quadrupole moment Q (Stone, IAEA, INDC(NDS)-0833, 2021). A site's number counts its element's sites in the structure's order.", "The gradients are those of the magnetic state, whose order, uneven filling of the orbitals or slight distortion can give a site a gradient or an asymmetry that the structure's symmetry forbids. Where it makes a site's atoms differ, the largest is given. An NQR line leaves out the hyperfine field of that order, which would split it.", "The remaining notes are on the crystal's structure and ground state.", "r²SCAN puts the magnetic metals Cr, Fe and Co too low in energy beside many of their compounds, so one that has been made can seem unstable, most of all where that element is among its competing phases.", "r²SCAN can give a metal moments that are too large, or that the real one lacks, and can choose the wrong order."], "caution": "Some of these results are doubtful; see the notes after them.", "values": {"sites": {"Fe": {"Vzz_1e21_V_per_m2": -0.57, "asymmetry": 0.0}, "Rh": {"Vzz_1e21_V_per_m2": 0.19, "asymmetry": 0.82}, "Zn1": {"Vzz_1e21_V_per_m2": -1.19, "asymmetry": 0.0, "isotope": "67Zn", "quadrupole_coupling_size_MHz": 3.51, "highest_NQR_line_MHz": 1.05}, "Zn2": {"Vzz_1e21_V_per_m2": 1.12, "asymmetry": 0.0, "isotope": "67Zn", "quadrupole_coupling_size_MHz": 3.29, "highest_NQR_line_MHz": 0.987}, "Ga": {"Vzz_1e21_V_per_m2": 0.09, "asymmetry": 0.0, "Vzz_axis": "along c", "isotope": "69Ga", "quadrupole_coupling_size_MHz": 0.383, "highest_NQR_line_MHz": 0.191}}}, "structure": {"cell": {"a": 4.22, "c": 5.978}, "sites": [["Fe", "1a", 0, 0, 0], ["Rh", "4i", 0, 0.5, 0.251], ["Zn", "1b", 0, 0, 0.5], ["Zn", "1c", 0.5, 0.5, 0], ["Ga", "1d", 0.5, 0.5, 0.5]], "relaxed_in": "r²SCAN", "starting_structure": "a calculated one from the Open Quantum Materials Database"}, "ground_state": {"method": "r²SCAN", "program": "dft", "energy_above_hull_meV_per_atom": 12, "magnetic_order": "ferromagnetic"}, "notes_on_the_results": {"notes": ["At Ga, a coarser mesh of k-points changes the gradient by 6%.", "By Löwdin's projections, Ga's p orbital along the axis of Vzz holds 0.84 electrons, and the two across it 0.86 each on average. These counts move charge from anions to cations, so they compare only between sites with like neighbours, and to about 0.03 electron. In our tests an imbalance of under 0.2 electron followed the gradient poorly.", "At Fe, Rh, Zn1 and Zn2, a coarser mesh of k-points may change the gradient by up to a quarter, or by 0.04 × 10²¹ V/m² where it is small.", "Where the asymmetry is near 1, Vzz's sign and axis say little."]}, "run_times": {"this_property": ["r²SCAN single point with electric field gradients, 2 runs (8 atoms, spin-polarised): 29 s (1,694 k-points) and 52 s (3,600 k-points) on 16 vCPUs (AMD EPYC).", "r²SCAN single point (8 atoms, 1,152 k-points, spin-polarised): 32 s on 16 vCPUs (AMD EPYC).", "Together these used 30 vCPU-minutes."]}}